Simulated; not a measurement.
{"property": "segregation of a dopant, solute or vacancy to a planar fault", "host": "Os", "host_structure": "hcp", "fault": "I2 stacking fault on (0 0 0 1)", "guest": "Ge on a site of Os", "series": ["Guests on sites of Os at the I2 stacking fault on (0 0 0 1) in hcp Os"], "definition": "A segregation energy is that of the cell with the guest at a site, less that with it at the reference, 11.9 Å from the fault's middle. A negative one means that the fault binds the guest.", "method": "r²SCAN in our DFT code, with plane waves and PAW, in a fixed periodic cell of 144 sites, in which the faults lie 26 Å apart and the guest 9.5 Å from its images. The learned potential PET-MAD, which knows no charge, relaxed 15 starts, with the guest or its neighbours pushed off each site. r²SCAN relaxed every atom, from each ideal site, keeping each start's symmetry. The plane waves faded out smoothly about a cutoff of 540 eV, with Gaussian smearing of 0.2 eV, and energies are taken to zero width. It was relaxed on 4×4×1 k-points, and its energy is on 7×7×2. Our DFT code's search for lower electronic states ran on each final structure, on the coarser mesh, and included magnetic ones. PBEsol and RPBE repeated the main sites as single points on r²SCAN's structures, at 330 and 330 eV. The structures were scaled by 0.997 for PBEsol and 1.010 for RPBE, which brings the pure host to that functional's own volume. There is no spin–orbit coupling, and no vibration or temperature. Neighbours are listed out to 3.26 Å, or to 1.22 times the nearest one's distance if that is more.", "known_errors": "No segregation energy has been checked directly. The changes that they imply in an intrinsic fault's energy missed their check against four measured alloys of Cu and Ag, with 5 to 10% of solute: all fell, as measured, but the median error was 75% (8 mJ/m²), and the three of Cu fell too far. Wider or longer cells, or denser k-meshes, moved the energies of ten substitutional solutes in nonmagnetic elemental metals by 0.005 eV (5%) on average, and at most by 0.02. Larger cells weren't tried in compounds. A search with three times the starts and no symmetry changed one of 13 cases drawn at random, none of them an interstitial, by over 0.01 eV. That was Ni in TiN, by 0.06, which can leave its site in several directions. A metal's expansion is an estimate, corrected by the finer mesh's stress and a guessed stiffness, and can differ by 0.05 Å from its relaxed structure's.", "doubts": ["Some of these results are doubtful; see the notes after them."], "segregation_energy_on_the_site_nearest_the_fault's_middle_eV": {"r2SCAN": -0.665, "PBEsol": -0.622, "RPBE": -0.629}, "agreement": "The methods agree on the sign. They span 0.043, or 7% of their mean size.", "sites": [{"height_ang": -1.13, "segregation_energy_eV": {"r2SCAN": -0.665, "PBEsol": -0.622, "RPBE": -0.629}, "r2SCAN": {"without_the_guest": {"stacking": "cubic", "neighbours_ang": "3 Os at 2.678, 6 Os at 2.738, 3 Os at 2.753", "bader_charge_e": -0.02}, "neighbours_ang": "3 Os at 2.737, 3 Os at 2.751, 4 Os at 2.809, 2 Os at 2.813", "move_off_the_site_ang": 0.06, "bader_charge_e": 0.33, "segregation_on_the_coarser_mesh_eV": -0.675}}, {"height_ang": -3.29, "segregation_energy_eV": {"r2SCAN": -0.21, "PBEsol": -0.192, "RPBE": -0.195}, "r2SCAN": {"without_the_guest": {"stacking": "hexagonal", "neighbours_ang": "3 Os at 2.661, 3 Os at 2.678, 6 Os at 2.738", "bader_charge_e": 0.02}, "neighbours_ang": "3 Os at 2.719, 3 Os at 2.733, 6 Os at 2.754", "move_off_the_site_ang": 0.05, "bader_charge_e": 0.38, "segregation_on_the_coarser_mesh_eV": -0.215}}, {"height_ang": -5.43, "segregation_energy_eV": {"r2SCAN": 0.081}, "r2SCAN": {"without_the_guest": {"stacking": "hexagonal", "neighbours_ang": "3 Os at 2.661, 3 Os at 2.684, 6 Os at 2.738", "bader_charge_e": 0.0}, "neighbours_ang": "6 Os at 2.697, 6 Os at 2.762", "move_off_the_site_ang": 0.02, "bader_charge_e": 0.4, "segregation_on_the_coarser_mesh_eV": 0.073}}, {"height_ang": -9.76, "segregation_energy_eV": {"r2SCAN": -0.057}, "r2SCAN": {"without_the_guest": {"stacking": "hexagonal", "neighbours_ang": "6 Os at 2.675, 6 Os at 2.738", "bader_charge_e": 0.0}, "neighbours_ang": "6 Os at 2.704, 6 Os at 2.762", "move_off_the_site_ang": 0.01, "bader_charge_e": 0.39, "segregation_on_the_coarser_mesh_eV": -0.04}}, {"height_ang": -11.91, "role": "the reference", "stands_at_eV": 0.0, "r2SCAN": {"without_the_guest": {"stacking": "hexagonal", "neighbours_ang": "3 Os at 2.673, 3 Os at 2.678, 6 Os at 2.738", "bader_charge_e": 0.0}, "neighbours_ang": "3 Os at 2.695, 3 Os at 2.709, 6 Os at 2.763", "move_off_the_site_ang": 0.01, "bader_charge_e": 0.39}}], "change_in_the_fault's_energy_for_each_percent_of_those_sites_mJ_per_m2": {"about": "It's an estimate for dilute guests spread at random, with no segregation. One part sums the energies on the 6 atomic planes of Os nearest the fault, and is uncertain by about 8.4, from the reference alone. The other is from the fault's own stress, as each per cent changes the lattice by +0.017%, taken as alike along all axes.", "r2SCAN": -38.3, "its_parts": {"from_the_sites": -39.2, "from_the_lattice": 0.9}}, "relaxation_volume_at_the_reference_from_the_cell's_pressure_r2SCAN_ang3": 0.7, "clean_fault_r2SCAN": {"energy_mJ_per_m2": 810, "expansion_along_the_normal_ang": 0.08, "volume_for_each_site_ang3": 14.06}, "perfect_crystal_r2SCAN": {"space_group": "P6_3/mmc (194)", "unstrained_cell_to_which_the_indices_refer": {"a_ang": 2.738, "b_ang": 2.738, "c_ang": 4.318, "alpha": 90.0, "beta": 90.0, "gamma": 120.0}, "bulk_modulus_at_fixed_shape_and_sites_GPa": 427}, "structures_r2SCAN": {"about": "The atoms are those nearest the guest, in Å from it, with z along the fault's normal.", "cell_ang": [[8.214, -4.743, 0.0], [0.0, 9.485, 0.0], [-1.369, -0.79, 25.987]], "at_a_height_of_-1.13_ang": ["Ge 0.000 0.000 0.000", "Os -1.364 -0.788 -2.235", "Os 0.003 1.581 -2.235", "Os 1.370 -0.788 -2.235", "Os 0.003 -1.626 2.218", "Os -1.407 0.815 2.218", "Os 1.414 0.817 2.217", "Os 1.388 2.440 -0.051", "Os 2.808 -0.018 -0.051", "Os 1.418 -2.424 -0.053", "Os -1.390 2.441 -0.053", "Os -1.422 -2.427 -0.052", "Os -2.813 -0.018 -0.052", "Os -2.719 -1.570 2.180", "Os 2.726 -1.571 2.178", "Os 0.002 3.146 2.178", "Os 0.002 -3.145 -2.214", "Os -2.723 1.574 -2.214", "Os 2.728 1.575 -2.215", "Os 0.001 0.001 -4.362", "Os -1.368 -0.790 4.355", "Os 0.000 1.579 4.354", "Os 1.367 -0.790 4.354", "Os -1.339 -3.932 2.195", "Os -4.075 0.807 2.195", "Os 1.349 -3.935 2.193", "Os -2.733 3.136 2.193", "Os -0.002 4.739 -0.067", "Os 4.103 -2.371 -0.067", "Os -1.366 3.954 -2.233"], "at_the_reference": ["Ge 0.000 0.000 0.000", "Os 1.374 0.793 2.177", "Os -0.001 -1.588 2.179", "Os -1.376 0.793 2.179", "Os 0.001 -1.584 -2.197", "Os -1.371 0.792 -2.197", "Os 1.374 0.794 -2.197", "Os -1.391 -2.386 -0.008", "Os -2.762 -0.012 -0.008", "Os 1.394 -2.386 -0.008", "Os -1.370 2.400 -0.008", "Os 1.371 2.399 -0.008", "Os 2.764 -0.012 -0.008", "Os 2.735 -1.579 2.147", "Os 0.000 3.158 2.147", "Os -2.735 -1.579 2.147", "Os -2.733 -1.578 -2.167", "Os 2.735 -1.578 -2.167", "Os 0.001 3.158 -2.167", "Os 0.000 0.000 4.292", "Os 0.002 0.001 -4.311", "Os -1.367 -3.953 2.155", "Os 1.366 -3.953 2.154", "Os -4.107 0.793 2.155", "Os -2.740 3.160 2.154", "Os 1.369 -3.953 -2.174", "Os -2.739 3.163 -2.174", "Os 2.741 3.163 -2.174", "Os 4.109 0.793 -2.174", "Os 0.001 -4.739 -0.008"]}, "notes_on_the_results": {"doubts": ["r²SCAN in VASP gave no result, as its run crashed, or ran out of time or memory.", "The two farthest sites differ by 0.057 eV, or 9% of the largest energy near the fault, so the reference is that uncertain."]}, "run_times": ["r²SCAN relaxation of the perfect crystal, in our DFT code (2 atoms): 24 s on 8 vCPUs (AMD EPYC).", "r²SCAN relaxation of a fault, with single points of it and of the perfect crystal, in our DFT code (12 atoms): 602 s on 16 vCPUs (AMD EPYC 9755).", "a search of a guest's sites and forms on the learned potential PET-MAD (144 atoms): 71 s on 16 vCPUs (AMD EPYC).", "r²SCAN runs of the wide cell without a guest, in our DFT code, 2 runs (144 atoms): 251 to 1,464 s each on 16 vCPUs (AMD EPYC 9755, Intel Xeon).", "r²SCAN relaxation and single point of a guest at one site, in our DFT code, 5 runs (144 atoms): 4,362 to 12,786 s each on 16 vCPUs (AMD EPYC 9755, Intel Xeon).", "PBEsol search for the perfect crystal's volume, in our DFT code (2 atoms): 12 s on 8 vCPUs (AMD EPYC).", "PBEsol single points on r²SCAN's structures, in our DFT code, 3 runs (144 atoms): 1,168 to 2,093 s each on 16 vCPUs (AMD EPYC 9755, Intel Xeon).", "RPBE search for the perfect crystal's volume, in our DFT code (2 atoms): 15 s on 8 vCPUs (AMD EPYC).", "RPBE single points on r²SCAN's structures, in our DFT code, 3 runs (144 atoms): 1,214 to 1,739 s each on 16 vCPUs (AMD EPYC 9755, Intel Xeon)."]}